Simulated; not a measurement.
{"formula": "PbZn2F6", "space_group": "P-31m", "property": "band gap", "method": {"name": "HSE06, without phonons or spin–orbit coupling, but for the values that name the coupling", "program": "dft", "known_error": "In our tests on ten halides of Tl or Pb, HSE06 without spin–orbit coupling missed the measured gap by 0.3 eV on average, either way."}, "notes": ["HSE06's band edges were sought on its k-mesh, at points where the ground state's bands lie at or near their edges, and where its own levels pointed to a narrower gap. So a place that symmetry doesn't fix is usually taken from those bands, and is only rough.", "The change that spin–orbit coupling makes to the gap is from HSE06 made self-consistent with it.", "In our tests on five halides of Tl or Pb, HSE06's gap with the coupling was 0.4 to 1.0 eV narrower than the measured one.", "Coordinates of k are in the reciprocal axes of the conventional cell."], "structure": {"cell": {"a": 5.344, "c": 5.24}, "sites": [["Pb", "1a", 0, 0, 0], ["Zn", "2d", "1/3", "2/3", 0.5], ["F", "6k", 0.3683, 0, 0.2871]], "relaxed_in": "r²SCAN", "starting_structure": "a calculated one from the Alexandria database"}, "values": {"band_gap_eV": 5.68, "gap_type": "indirect", "valence_top_at": "near k = (0.33, 0.33, 0.23)", "conduction_bottom_at": "A", "least_direct_gap_eV": 6.16, "least_direct_gap_at": "A", "band_gap_with_spin_orbit_eV": 5.34, "least_direct_gap_with_spin_orbit_eV": 5.74}, "ground_state": {"method": "r²SCAN", "program": "dft", "energy_above_hull_meV_per_atom": 10, "band_gap_eV": 4.58, "band_gap_with_spin_orbit_eV": 4.26, "magnetic_order": "none"}, "run_times": {"this_property": ["HSE06 single point with band energies, 2 runs (9 atoms): 7 s (36 k-points, bands at 2 k-points) and 9 s (4×4×4 k-mesh, bands at 3 k-points) on 16 vCPUs (Intel Xeon).", "HSE06+SOC single point with band energies (9 atoms, 36 k-points, bands at 2 k-points): 51 s on 16 vCPUs (Intel Xeon 6975P-C).", "Together these used 18 vCPU-minutes."]}}